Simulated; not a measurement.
{"formula": "K2CuTaSe4", "space_group": "Fddd", "property": "band gap", "method": {"name": "HSE06, without phonons or spin–orbit coupling, but for the values that name the coupling", "program": "dft", "known_error": "In our tests on nine compounds of Cu with an early transition metal, HSE06 was usually too wide, by 0.3 eV on average, and in two such oxides of Ag it was within 0.25."}, "notes": ["HSE06's band edges were sought on its k-mesh, at points where the ground state's bands lie at or near their edges, and where its own levels pointed to a narrower gap. So a place that symmetry doesn't fix is usually taken from those bands, and is only rough.", "The change that spin–orbit coupling makes to the gap is from HSE06 made self-consistent with it.", "Coordinates of k are in the reciprocal axes of the conventional cell."], "values": {"band_gap_eV": 2.88, "gap_type": "indirect", "valence_top_at": "near k = (0.47, 0, 0)", "conduction_bottom_at": "zone-boundary point k = (0, 0, 1)", "least_direct_gap_eV": 2.96, "least_direct_gap_at": "near k = (0.45, 0, 0)", "band_gap_with_spin_orbit_eV": 2.84, "least_direct_gap_with_spin_orbit_eV": 2.93}, "structure": {"origin_choice": 2, "cell": {"a": 5.704, "b": 13.408, "c": 23.821}, "sites": [["K", "16g", 0.125, 0.125, 0.445], ["Cu", "8a", 0.125, 0.125, 0.125], ["Ta", "8b", 0.125, 0.125, 0.625], ["Se", "32h", 0.1192, 0.271, 0.9328]], "relaxed_in": "r²SCAN+rVV10", "starting_structure": "a measured one from the Crystallography Open Database"}, "ground_state": {"method": "r²SCAN+rVV10", "program": "dft", "energy_above_hull_meV_per_atom": 0, "band_gap_eV": 2.22, "band_gap_with_spin_orbit_eV": 2.19, "magnetic_order": "none"}, "run_times": {"this_property": ["HSE06 single point with band energies, 2 runs (16 atoms): 39 s (12 k-points, bands at 4 k-points) and 49 s (30 k-points, bands at 5 k-points) on 16 vCPUs (AMD EPYC).", "HSE06+SOC single point with band energies (16 atoms, 12 k-points, bands at 4 k-points): 3.1 min on 32 vCPUs (AMD EPYC).", "Together these used 2.0 vCPU-hours."]}}